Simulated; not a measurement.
{"formula": "VFeRu", "space_group": "P-3m1", "property": "electric field gradients and quadrupole couplings", "method": {"name": "r²SCAN", "program": "dft", "known_error": "In our tests on 74 crystals, none a known magnet or with a U, 83 quadrupole couplings lay typically 10% from the measured ones, but small ones can be far off, and in four salts with nearly degenerate d orbitals Fe's Mössbauer splittings were mostly 1.6 to 3 times too large."}, "notes": ["The gradients are for atoms at rest. Vzz is the tensor's principal value of largest size. A coupling is the size of eQVzz/h, for the isotope's tabulated quadrupole moment Q (Stone, IAEA, INDC(NDS)-0833, 2021). A site's number counts its element's sites in the structure's order.", "The gradients are those of the magnetic state, whose order, uneven filling of the orbitals or slight distortion can give a site a gradient or an asymmetry that the structure's symmetry forbids. Where it makes a site's atoms differ, the largest is given. An NQR line leaves out the hyperfine field of that order, which would split it.", "The remaining notes are on the crystal's structure and ground state.", "r²SCAN puts the magnetic metals Cr, Fe and Co too low in energy beside many of their compounds, so one that has been made can seem unstable, most of all where that element is among its competing phases.", "r²SCAN can give a metal moments that are too large, or that the real one lacks, and can choose the wrong order."], "caution": "Some of these results are doubtful; see the notes after them.", "values": {"sites": {"V": {"Vzz_1e21_V_per_m2": 0.53, "asymmetry": 0.0, "Vzz_axis": "along c (towards a neighbouring Ru)", "isotope": "51V", "quadrupole_coupling_size_MHz": 0.661, "highest_NQR_line_MHz": 0.142}, "Fe1": {"Vzz_1e21_V_per_m2": -0.45, "asymmetry": 0.0}, "Fe2": {"Vzz_1e21_V_per_m2": -1.46, "asymmetry": 0.0}, "Ru": {"Vzz_1e21_V_per_m2": 2.5, "asymmetry": 0.0, "isotope": "101Ru", "quadrupole_coupling_size_MHz": 27.8, "highest_NQR_line_MHz": 8.35}}}, "structure": {"cell": {"a": 4.21, "c": 5.065}, "sites": [["V", "2d", "1/3", "2/3", 0.171], ["Fe", "1a", 0, 0, 0], ["Fe", "1b", 0, 0, 0.5], ["Ru", "2d", "1/3", "2/3", 0.679]], "relaxed_in": "r²SCAN", "starting_structure": "a calculated one from the Alexandria database"}, "ground_state": {"method": "r²SCAN", "program": "dft", "energy_above_hull_meV_per_atom": 30, "magnetic_order": "ferrimagnetic"}, "notes_on_the_results": {"notes": ["By Löwdin's projections, V's d orbitals hold 3.89 electrons, and dxy + dx²−y² − (dxz + dyz)/2 − dz² is +0.05, with z along the axis of Vzz. These counts move charge from anions to cations, so they compare only between sites with like neighbours, and to about 0.03 electron. A positive imbalance makes Vzz more positive, but uneven p orbitals, which aren't counted, often outweigh it.", "At Fe1, Fe2 and Ru, a coarser mesh of k-points may change the gradient by up to a quarter, or by 0.04 × 10²¹ V/m² where it is small."]}, "run_times": {"this_property": ["r²SCAN single point with electric field gradients, 2 runs (6 atoms, spin-polarised): 44 s (2,250 k-points) and 75 s (5,808 k-points) on 16 vCPUs (AMD EPYC).", "r²SCAN single point (6 atoms, 1,152 k-points, spin-polarised): 73 s on 4 vCPUs (AMD EPYC).", "Together these used 37 vCPU-minutes."]}}